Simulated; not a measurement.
{"material": "amorphous Ge₂₄Se₆₅Te₁₁", "family": "selector and phase-change alloys", "design": {"base": "Se", "second": "Te", "second_percent": 11, "third": "Ge", "third_percent": 24, "fourth": null, "fourth_percent": 0}, "nominal_atomic_percent": {"Ge": 24.0, "Se": 65.0, "Te": 11.0}, "method": "One cell of this glass, which learned potentials quenched from the melt and DFT then relaxed. One cell's values scatter about the glass's. The melts were cooled under a load, which was chosen to bring six trial glasses near their measured densities. So fast a quench leaves more disorder than a real glass has, and the composition may really crystallise or unmix. VASP then calculated the cells in r²SCAN+rVV10 at one k-point, without spin. A learned potential proposes how the ions follow a strain or a field, and directions in which it slides are pinned. That can leave one cell's modulus a fifth too high. The moduli are Voigt's averages, an upper bound. Neighbours are counted within 0.4 Å of the sum of their covalent radii but not across four-membered rings, and their means are over the atoms. The mean bond length averages each kind of bond's median. The formation energy is from the elements' crystals and molecules, with no correction. The electrons' responses are plain r²SCAN's. The spectrum is of independent electrons on a finer mesh, with the empty bands raised by HSE06's shift. Tauc's line is fitted where α is 100,000 to 400,000 per cm. The index is at 1550 nm, from that spectrum alone. The index leaves out the defects' absorption, below the Tauc gap or under 0.25 eV in r²SCAN. A nearly gapless cell's index can be a fifth from the others'.", "check_against_measurements": {"summary": "Against measurements on chalcogenide films and glasses, this method's mean error, and its root-mean-square error in a change, were: density 3% low and 4% (32 cases, and 1 with no value); Young's modulus 14% low and 20% (32 cases); index 7% high and 11% (18 cases); dielectric constant κ 4% high and 24% (8 cases, and 2 with no value); Tauc gap 22% low and 29% (27 cases). Over amorphous materials of all sorts, they were 1% high and 2% for 50 bond lengths, and 1% high and 13% for 53 coordination numbers. Between like materials the Tauc gap did no better than predicting no change. There were too few cases to judge dielectric constant κ. No formation energy or thermal conductivity was compared.", "properties": {"density": {"bar": "met", "least_change_taken_as_resolved": "10%"}, "Young's modulus": {"bar": "missed, with an error in a change of 20%, against a bar of 13% and 44% for predicting no change", "least_change_taken_as_resolved": "22%"}, "refractive index": {"bar": "missed, with an error in a change of 11%, against a bar of 3.5% and 22% for predicting no change", "least_change_taken_as_resolved": "13%"}, "mean bond length": {"bar": "missed, with an error in a change of 2.7% among films, against a bar of 2% and 22% for predicting no change", "least_change_taken_as_resolved": "4%"}, "mean coordination number": {"bar": "missed, with an error in a change of 13% (15% among films), against a bar of 10% and 69% for predicting no change", "least_change_taken_as_resolved": "17%"}}, "failed": {"Tauc gap, between like materials": "an error in a change of 29%, against a bar of 9% and 24% for predicting no change"}}, "atoms_in_the_cell": {"Ge": 24, "Se": 65, "Te": 11}, "density_g_per_cm3": 4.381, "youngs_modulus_gpa": 14.033, "mean_coordination": 2.52, "mean_bond_length_angstrom": 2.418, "formation_energy_ev_per_atom": -0.121, "static_dielectric_constant": 9.477, "refractive_index": 2.654, "tauc_gap_ev": 1.403, "bulk_modulus_gpa": 9.718, "shear_modulus_gpa": 5.571, "electronic_dielectric_constant": 6.921, "hse06_gap_between_levels_at_gamma_ev": 1.11, "failures": [], "structure_from_the_learned_potential": {"cubic_cell_side_angstrom": 14.625, "positions_angstrom": {"Ge": [[9.044, 12.689, 5.976], [7.608, 13.88, 10.596], [5.941, 11.078, 5.25], [5.729, 3.794, 3.052], [11.31, 3.654, 10.7], [9.483, 5.964, 7.63], [13.326, 3.142, 6.352], [0.252, 9.427, 5.547], [3.278, 12.373, 4.593], [8.869, 2.45, 11.956], [2.64, 7.121, 11.12], [13.031, 1.863, 2.596], [4.25, 1.9, 1.202], [6.948, 7.232, 8.385], [12.543, 8.239, 3.122], [0.335, 7.431, 13.552], [8.462, 6.131, 11.384], [0.132, 11.062, 8.102], [10.287, 14.586, 3.304], [0.259, 12.97, 11.072], [1.025, 0.913, 0.341], [14.366, 1.7, 9.458], [3.386, 9.465, 13.858], [10.721, 11.115, 2.687]], "Se": [[6.291, 1.585, 2.332], [10.664, 2.098, 2.387], [4.44, 1.247, 13.555], [13.486, 0.987, 7.38], [1.709, 9.244, 3.65], [7.201, 4.163, 11.765], [5.628, 12.553, 10.546], [7.236, 11.729, 7.131], [3.895, 4.212, 1.598], [1.787, 11.469, 2.948], [10.8, 3.391, 12.99], [1.123, 8.937, 7.734], [13.743, 6.538, 1.99], [7.416, 4.916, 7.986], [6.826, 1.061, 9.138], [4.621, 0.229, 6.637], [6.814, 7.694, 10.71], [2.233, 2.002, 13.22], [3.316, 5.892, 9.234], [1.071, 9.518, 14.419], [1.458, 5.417, 14.169], [3.416, 5.677, 12.905], [2.534, 14.375, 5.72], [8.945, 8.233, 7.514], [5.198, 3.876, 5.386], [12.998, 10.467, 2.419], [3.825, 10.791, 6.26], [9.876, 11.054, 12.983], [13.558, 0.31, 11.196], [10.265, 13.876, 7.65], [1.541, 12.705, 9.105], [12.826, 7.012, 14.479], [10.132, 10.826, 4.979], [0.283, 7.357, 11.185], [12.114, 14.096, 4.744], [3.722, 9.212, 11.483], [13.626, 3.861, 10.297], [4.278, 11.69, 14.176], [10.558, 5.91, 9.942], [1.82, 12.941, 12.838], [9.611, 9.428, 1.437], [13.064, 7.92, 5.405], [5.019, 7.962, 7.242], [13.594, 11.013, 11.433], [14.29, 11.696, 5.894], [4.28, 8.009, 0.876], [13.69, 14.237, 3.006], [1.991, 2.018, 8.861], [7.527, 5.305, 2.714], [12.68, 11.003, 9.266], [5.437, 12.794, 3.671], [8.318, 14.476, 4.566], [13.965, 2.573, 0.551], [0.167, 13.362, 14.471], [2.493, 0.626, 2.185], [10.954, 3.083, 6.422], [9.613, 7.091, 13.258], [10.251, 13.074, 1.476], [14.063, 3.387, 4.094], [7.542, 11.146, 12.713], [6.804, 9.335, 3.925], [10.19, 7.753, 2.978], [7.201, 5.356, 0.356], [10.604, 5.285, 5.694], [9.833, 2.069, 9.777]], "Te": [[6.562, 11.283, 0.55], [10.664, 8.94, 11.804], [5.796, 7.17, 4.937], [1.554, 5.796, 5.374], [6.696, 7.857, 0.022], [2.738, 3.321, 5.135], [14.575, 5.118, 7.537], [2.768, 3.744, 10.683], [7.956, 0.284, 13.008], [9.813, 12.625, 9.814], [4.518, 14.555, 9.266]]}}, "structure_relaxed_by_dft": {"cubic_cell_side_angstrom": 14.641, "positions_angstrom": {"Ge": [[9.016, 12.651, 6.028], [7.36, 14.004, 10.467], [5.901, 11.078, 5.207], [5.77, 3.81, 3.108], [11.339, 3.679, 10.557], [9.623, 6.022, 7.561], [13.525, 3.146, 6.319], [0.264, 9.367, 5.622], [3.205, 12.381, 4.606], [8.846, 2.563, 11.82], [2.7, 7.055, 11.209], [13.047, 1.872, 2.691], [4.149, 1.97, 1.293], [7.062, 7.316, 8.278], [12.533, 8.286, 3.174], [0.339, 7.397, 13.631], [8.568, 6.245, 11.291], [0.128, 11.027, 8.21], [10.284, 14.563, 3.392], [0.232, 13.027, 11.125], [0.921, 0.953, 0.372], [14.382, 1.654, 9.475], [3.367, 9.384, 13.942], [10.65, 11.12, 2.663]], "Se": [[6.194, 1.565, 2.403], [10.665, 2.112, 2.587], [4.334, 1.389, 13.639], [13.581, 0.965, 7.341], [1.703, 9.185, 3.722], [7.221, 4.328, 11.675], [5.408, 12.77, 10.707], [7.214, 11.629, 7.13], [3.806, 4.258, 1.861], [1.688, 11.418, 3.008], [10.82, 3.436, 12.85], [1.091, 8.87, 7.823], [13.789, 6.573, 2.098], [7.571, 4.989, 8.044], [6.745, 0.941, 8.783], [4.325, 0.839, 5.96], [7.036, 7.901, 10.582], [2.107, 2.048, 13.266], [3.382, 5.877, 9.265], [1.062, 9.465, 14.547], [1.435, 5.368, 14.199], [3.453, 5.676, 13.044], [2.298, 14.315, 5.703], [9.037, 8.27, 7.288], [5.491, 4.084, 5.479], [12.948, 10.488, 2.392], [3.79, 10.74, 6.218], [9.886, 11.065, 13.219], [13.425, 0.265, 11.155], [10.277, 13.78, 7.72], [1.523, 12.716, 9.167], [12.863, 6.89, 14.588], [10.154, 10.839, 4.972], [0.339, 7.361, 11.254], [12.13, 13.95, 4.749], [3.817, 9.137, 11.597], [13.646, 3.868, 10.143], [4.254, 11.599, 14.367], [10.686, 6.009, 9.867], [1.762, 12.987, 12.93], [9.606, 9.363, 1.426], [12.965, 8.006, 5.483], [5.075, 7.922, 7.151], [13.585, 11.064, 11.508], [14.389, 11.672, 5.965], [4.308, 7.979, 0.968], [13.686, 14.232, 3.025], [2.106, 1.707, 9.2], [7.606, 5.226, 2.595], [12.667, 11.044, 9.347], [5.369, 12.867, 3.728], [8.304, 14.475, 4.659], [13.833, 2.574, 0.572], [0.076, 13.399, 14.52], [2.37, 0.672, 2.224], [11.154, 3.057, 6.495], [9.665, 7.063, 13.255], [10.186, 13.116, 1.496], [14.229, 3.389, 4.066], [7.603, 11.275, 12.674], [6.799, 9.418, 3.816], [10.192, 7.738, 3.032], [7.212, 5.177, 0.244], [10.68, 5.199, 5.647], [9.791, 2.176, 9.625]], "Te": [[6.577, 11.01, 0.459], [10.766, 9.009, 11.996], [5.869, 7.178, 4.844], [1.711, 5.986, 5.325], [6.663, 7.727, 14.639], [3.07, 3.422, 5.853], [0.139, 5.157, 7.43], [2.909, 3.663, 10.643], [7.825, 0.471, 12.847], [9.633, 12.7, 9.901], [4.639, 14.138, 8.386]]}}, "run_times": ["melt and quench on a learned NEP in LAMMPS, and an anneal on PET-MAD-S 1.6, 6 runs (100 atoms): 1,053 to 1,115 s each on 4 vCPUs (AMD EPYC).", "r²SCAN+rVV10 relaxation in VASP, 6 runs (100 atoms): 324 to 1,462 s each on 16 vCPUs (AMD EPYC, Intel Xeon).", "r²SCAN response to a field in VASP, 4 runs (100 atoms): 1,225 to 3,462 s each on 16 vCPUs (AMD EPYC, Intel Xeon).", "r²SCAN+rVV10 force constants in VASP, 4 runs (100 atoms): 399 to 674 s each on 16 vCPUs (AMD EPYC, Intel Xeon).", "r²SCAN+rVV10 elastic constants in VASP, 6 runs (100 atoms): 802 to 1,593 s each on 16 vCPUs (AMD EPYC, Intel Xeon).", "HSE06 levels in VASP, 4 runs (100 atoms): 170 to 235 s each on 16 vCPUs (Intel Xeon).", "r²SCAN optical spectrum in VASP, 4 runs (100 atoms): 366 to 713 s each on 16 vCPUs (Intel Xeon)."]}